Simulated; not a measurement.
{"formula": "LaCu2", "space_group": "P6/mmm", "property": "relaxed structure and ground state", "method": {"name": "r²SCAN+D3", "program": "dft", "in_general": "The crystal is relaxed with density functional theory in a plane-wave PAW code, using r²SCAN+D3, with spin. That is r²SCAN, a meta-GGA functional, with the D3(BJ) correction for dispersion forces. DFT starts from a learned potential's guess (PET-MAD or PET-OMat) where that lies near the starting structure, and from the starting structure too where the guess goes far. A few collinear magnetic orders are tried wherever a moment survives, and the relaxation keeps the starting symmetry unless such an order lowers it. All this is at 0 K, for perfectly ordered crystals, without zero-point energy, spin–orbit coupling or a Hubbard U. D3 adds an attraction between pairs of atoms, whose strength goes by their elements and their numbers of neighbours. It is used with Becke–Johnson damping and without its three-body term. D4 has one, but its pair terms differ too, since they depend on charges and have other fitted numbers. In the binding between layers, chains or molecules, that difference outweighed the triples in about half of 38 crystals that we compared. For some elements the pairs' strength can change abruptly with the number of neighbours, which put steps of up to 75 meV per atom in the energies of their measured crystals as we scaled the cells. Such steps turned up with Cr, Mn, Fe, Co, Ni, Ge, Mo, Tc, Ru, Pd, In, Sn, W, Re, Tl and Pb, though seldom with some of them."}, "values": {"volume_Å3_per_atom": 20.12, "density_g_per_cm3": 7.32, "formation_energy_eV_per_atom": -0.156, "band_gap_eV": 0.0, "magnetic_order": "none"}, "structure": {"cell": {"a": 4.279, "c": 3.806}, "sites": [["La", "1a", 0, 0, 0], ["Cu", "2d", "1/3", "2/3", 0.5]], "relaxed_in": "r²SCAN+D3", "starting_structure": "a measured one from the Crystallography Open Database", "before_relaxation": {"space_group": "P6/mmm", "cell": {"a": 4.345, "c": 3.819}, "sites": [["La", "1a", 0, 0, 0], ["Cu", "2d", "1/3", "2/3", 0.5]]}}, "measured": ["Measured at an unlisted temperature: a = 4.345 Å and c = 3.819 Å (Cirafici and Palenzona, Journal of the Less-Common Metals 53, 199, 1977; COD 1524225). The relaxed volume is 3.4% smaller."], "notes_on_the_results": {"notes": ["Relaxed LaCu₂: space group P6/mmm, 3 atoms in the primitive cell, 20.12 Å³ per atom, 7.32 g/cm³", "Neighbours: La has 12 Cu at 3.12 Å and 2 La at 3.81 Å. Cu has 3 Cu at 2.47 Å and 6 La at 3.12 Å.", "Formation energy: −0.156 eV per atom, from double hcp La (space group P6_3/mmc) and fcc Cu (space group Fm-3m).", "Magnetism: no moments. No lower state came from starting with parallel or opposed spins.", "Band gap (r²SCAN+D3): none, so it is a metal. The density of states at the Fermi level, averaged over about 0.1 eV, is 0.56 per eV per atom."]}, "run_times": {"this_calculation": ["r²SCAN+D3 single point, 10 runs: from 4 s (3 atoms, 640 k-points, light settings) to 39 s (6 atoms, 288 k-points, spin-polarised, light settings) on 4 vCPUs (Intel Xeon), summing to 3.0 min.", "r²SCAN+D3 relaxation (3 atoms, 810 k-points, 5 steps): 33 s on 4 vCPUs (Intel Xeon).", "r²SCAN+D3 relaxation (3 atoms, 4,608 k-points, 5 steps): 10 s on 16 vCPUs (AMD EPYC).", "r²SCAN+D3 single point with band energies (3 atoms, 810 k-points, bands at 263 k-points): 13 s on 4 vCPUs (Intel Xeon).", "s-dftd3, D3 dispersion energies at several volumes (3 atoms): 2 s on 4 vCPUs (AMD EPYC).", "Together these used 18 vCPU-minutes."]}}